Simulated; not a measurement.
{"formula": "C10H7Br2NO2", "space_group": "P-1", "property": "spin–orbit splittings at the band edges", "method": {"name": "r²SCAN with spin–orbit coupling", "program": "dft", "known_error": "In our tests on 11 semiconductors with no atom heavier than tellurium, r²SCAN's split-off energies were typically 5% under the measured ones (in Carrier and Wei, arXiv:cond-mat/0403409), while its gaps are usually too narrow, and its spin splittings have had only one test against measurement (Sakano et al., arXiv:1205.3005)."}, "notes": ["The bands, and so the gap, were made self-consistent with spin–orbit coupling, with no atom moved.", "The crystal has an inversion, which with time reversal keeps every level twofold, so no band's spins are split.", "Coordinates of k are in the reciprocal axes of the conventional cell.", "The remaining notes are on the crystal's structure and ground state.", "In a crystal of molecules, the gap in r²SCAN+rVV10 was typically 35 to 45% narrower than by G₀W₀ in our tests."], "values": {"r²SCAN_gap_without_the_coupling_eV": 3.35, "r²SCAN_gap_with_the_coupling_eV": 3.35, "valence_top_at": "zone-boundary point k = (0.5, −0.5, 0)", "conduction_bottom_at": "zone-boundary point k = (0.5, −0.5, 0)", "valence_spin_splitting_meV": 0, "valence_spin_splitting_coefficient_α_eV_Å": 0, "conduction_spin_splitting_meV": 0, "conduction_spin_splitting_coefficient_α_eV_Å": 0}, "structure": {"cell": {"a": 7.059, "b": 7.234, "c": 10.875, "alpha": 89.67, "beta": 98.34, "gamma": 112.78}, "sites": [["C", "2i", 0.0472, 0.242, 0.4842], ["C", "2i", 0.0594, 0.1883, 0.3642], ["C", "2i", 0.0899, 0.6891, 0.3525], ["C", "2i", 0.1136, 0.3329, 0.6864], ["C", "2i", 0.1154, 0.852, 0.7247], ["C", "2i", 0.1354, 0.7476, 0.4827], ["C", "2i", 0.2278, 0.6512, 0.2797], ["C", "2i", 0.2812, 0.5698, 0.0823], ["C", "2i", 0.2964, 0.8386, 0.6944], ["C", "2i", 0.309, 0.7889, 0.5739], ["H", "2i", 0.198, 0.1773, 0.3394], ["H", "2i", 0.2065, 0.3765, 0.7774], ["H", "2i", 0.189, 0.5272, 0.9902], ["H", "2i", 0.3421, 0.2975, 0.5986], ["H", "2i", 0.3278, 0.45, 0.1177], ["H", "2i", 0.4182, 0.7077, 0.0804], ["H", "2i", 0.4493, 0.7793, 0.5517], ["O", "2i", 0.1469, 0.6037, 0.1592], ["O", "2i", 0.4014, 0.6591, 0.3221], ["N", "2i", 0.1945, 0.2924, 0.5896], ["Br", "2i", 0.1042, 0.9287, 0.889], ["Br", "2i", 0.4697, 0.1185, 0.1822]], "relaxed_in": "r²SCAN+rVV10", "starting_structure": "a measured one from the Crystallography Open Database"}, "ground_state": {"method": "r²SCAN+rVV10", "program": "dft", "energy_above_hull_meV_per_atom": 273, "magnetic_order": "none"}, "notes_on_the_results": {"notes": ["Without the coupling, neither edge is a threefold level that lies clear of the other bands, so no split-off energy is given."]}, "run_times": {"this_property": ["r²SCAN single point, 2 runs (44 atoms): 7 s (24 k-points) and 12 s (80 k-points) on 16 vCPUs.", "r²SCAN single point with band energies, 3 runs (44 atoms, 24 k-points): from 11 s (bands at 45 k-points) to 16 s (bands at 87 k-points) on 16 vCPUs (AMD EPYC), summing to 38 s.", "r²SCAN+SOC single point with band energies (44 atoms, 24 k-points, with a search for the band edges over many further k-points): 15 s on 16 vCPUs (AMD EPYC).", "Together these used 19 vCPU-minutes."]}}